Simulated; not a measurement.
{"formula": "TbCu4In", "space_group": "F-43m", "property": "Seebeck coefficient against doping and temperature", "of": {"carriers": "electrons"}, "method": {"name": "Boltzmann equation at a constant relaxation time, on HSE06's bands without spin–orbit coupling, as our own script fitted them to its levels and r²SCAN's", "program": "Our DFT code and BoltzTraP2 26.3.1", "known_error": "In our tests on five undoped semimetals at 300 K, it had the wrong sign in two, and missed the measured coefficients by 8 to 79 μV/K, while it gave another, Fe₂VAl, a false gap of about 1 eV. In later tests with our DFT code on ScAs and WSi₂, whose bands overlap by over 1 eV, it had the right signs, and missed their small coefficients by up to 7 μV/K. Our only test on a doped crystal whose bands overlap by over 0.1 eV in r²SCAN was Cu₃SbSe₄, which is really a semiconductor, and there it missed measured coefficients by up to 370 μV/K. Those tests were with spin–orbit coupling."}, "notes": ["BoltzTraP2 interpolated the bands from 625 k-points that symmetry leaves distinct, and misses further points near the edges by about 1 meV.", "Each mass is that of one parabolic band with as many electrons and the same conductivity or Seebeck coefficient. Those are of the electrons alone, and count the undoped crystal's own among them.", "While one sign of carrier conducts, the coefficient depends on how the relaxation time changes with energy, and not on its length. The second set of values has scattering in proportion to the density of states, which in doped crystals missed measurements by more, nearly always falling short, and sometimes had the wrong sign. Among undoped semimetals it had the measured sign in CoSi, NbP, NbAs, TaAs and ScAs, but on r²SCAN's bands not in Fe₂VAl.", "Doping only moves the Fermi level in the static crystal's bands, which is crude at 10²¹ per cm³. Phonon drag and polarons are left out, and whether the crystal can be so doped or so heated isn't calculated.", "The remaining notes are on the crystal's structure and ground state.", "Tb is calculated as trivalent, with its 4f electrons held in the core, so their moment and levels are left out. Its PAW file is pslibrary's, regenerated with an added f projector that was set by agreement with VASP."], "caution": "Some of these results are doubtful; see the notes after them.", "structure": {"cell": {"a": 7.178}, "sites": [["Tb", "4a", 0, 0, 0], ["Cu", "16e", 0.6245, 0.6245, 0.6245], ["In", "4c", 0.25, 0.25, 0.25]], "relaxed_in": "r²SCAN", "starting_structure": "a calculated one from the Materials Project"}, "values": {"net_doping_per_cm3": [1e+18, 1e+19, 1e+20, 1e+21], "seebeck_coefficient_microvolt_per_K": {"300 K": [9, 1, -35, null], "600 K": [18, 10, -46, null], "900 K": [24, 18, -32, null]}, "seebeck_coefficient_with_scattering_by_density_of_states_microvolt_per_K": {"300 K": [-95, -88, -15, null], "600 K": [-73, -70, -36, null], "900 K": [-61, -59, -41, null]}, "conductivity_over_relaxation_time_1e18_per_ohm_m_s": {"300 K": [13, 13, 22, null], "600 K": [19, 19, 24, null], "900 K": [28, 28, 31, null]}, "undoped_seebeck_coefficient_microvolt_per_K": {"300 K": 10, "600 K": 19, "900 K": 24}, "undoped_seebeck_coefficient_with_scattering_by_density_of_states_microvolt_per_K": {"300 K": -96, "600 K": -74, "900 K": -61}, "undoped_conductivity_over_relaxation_time_1e18_per_ohm_m_s": {"300 K": 13, "600 K": 19, "900 K": 28}, "undoped_carriers_of_each_sign_per_cm3": {"300 K": 3.7e+19, "600 K": 6.3e+19, "900 K": 1e+20}, "fermi_level_above_the_conduction_band_bottom_eV": {"300 K": [0.15, 0.16, 0.28, null], "600 K": [0.2, 0.2, 0.29, null], "900 K": [0.25, 0.25, 0.31, null]}, "conductivity_mass_in_electron_masses": {"300 K": [0.11, 0.11, 0.13, null], "600 K": [0.12, 0.12, 0.14, null], "900 K": [0.14, 0.14, 0.15, null]}, "seebeck_mass_in_electron_masses": {"300 K": [0.25, 0.25, 0.26, null], "600 K": [0.26, 0.26, 0.27, null], "900 K": [0.28, 0.28, 0.3, null]}, "highest_power_factor_over_relaxation_time_1e10_W_per_m_K2_s": {"300 K": 3.5, "600 K": 17, "900 K": 40}, "doping_at_that_power_factor_per_cm3": {"300 K": 5e+20, "600 K": 6e+20, "900 K": 7e+20}, "seebeck_coefficient_at_that_power_factor_microvolt_per_K": {"300 K": -22, "600 K": -47, "900 K": -70}, "overlap_of_these_bands_eV": 0.15}, "ground_state": {"method": "r²SCAN", "program": "our DFT code", "energy_above_hull_meV_per_atom": 0, "magnetic_order_without_4f_moments": "none"}, "notes_on_the_results": {"notes": ["The bands are r²SCAN's, corrected by a fit to HSE06's own levels at 56 k-points. Near the edges the fit misses a point that is left out of it by about 7 meV, on average.", "The bands have an overlap of 0.15 eV, against an overlap of 0.22 eV in r²SCAN. A narrow gap or an overlap can change much with the method, and these results with it. The 4f electrons of Tb are held in the core. That leaves out their moments, which would scatter the carriers, and their levels, which may lie in the gap and trap them.", "Within 0.3 eV of their bottom, the conduction bands have minima at X (3 valleys). Valleys with a barrier of under 15 meV between them count as one.", "These bands leave out spin–orbit coupling, which our DFT code can't give with the PAW files that we made to hold 4f in the core. It would change the coefficient wherever it splits or moves a band's edge. In VASP's r²SCAN, the bands have an overlap of 0.22 eV with it, and an overlap of 0.22 eV without.", "If the real crystal has a gap, even HSE06 may leave it too narrow or closed, since the structure was relaxed without one, which can move the bonds that set it.", "The undoped crystal's own electrons and holes change the coefficient by 10 μV/K or more up to 10¹⁹ per cm³ at 300 K, up to 10²⁰ at 600 K and up to 10²⁰ at 900 K, and the second set's often at heavier doping and lower temperature too. Those values, of which some even have their sign reversed, hang on the overlap, and on giving electrons and holes the same relaxation time.", "The undoped values hang on the overlap, and the coefficient above all on the assumption that electrons and holes have the same relaxation time. At 300, 600 and 900 K the two sets disagree even in its sign, so the bands alone don't settle it.", "A null Seebeck coefficient at one doping is where the Fermi level would lie over 0.5 eV beyond the overlap, which wasn't calculated.", "The highest power factor is sought among the dopings of 10¹⁷ to 10²¹ per cm³ that give the coefficient the carriers' own sign, and leave the Fermi level within 0.5 eV of the overlap. At 300, 600 and 900 K it is still rising at one of those limits. At 300, 600 and 900 K its coefficient is under 100 μV/K in size, so the carriers' own conduction of heat would leave a poor thermoelectric."]}, "run_times": {"this_property": ["Our DFT code, r²SCAN single point with band energies, 8 runs (6 atoms, 8×8×8 k-mesh): from 9 s (bands at 8 k-points) to 28 s (bands at 203 k-points) on 4 vCPUs (AMD EPYC), summing to 2.1 min.", "Gaussian-process model of a hybrid's correction to the bands, 3 runs: 2 to 3 s each on 4 vCPUs (Intel Xeon), summing to 7 s.", "Our DFT code, HSE06 single point with band energies, 2 runs (6 atoms, 4×4×4 k-mesh, light settings): 90 s (bands at 20 k-points) and 2.3 min (bands at 28 k-points) on 16 vCPUs (AMD EPYC).", "BoltzTraP2, band interpolation and Boltzmann transport (6 atoms, 6 bands, 625 irreducible k-points): 18 s on 4 vCPUs (Intel Xeon).", "BoltzTraP2, band interpolation and search for valleys (6 atoms, 6 bands, 625 irreducible k-points): 18 s on 4 vCPUs (Intel Xeon).", "Together these used 72 vCPU-minutes."]}}